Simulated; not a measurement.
{"defect": "N in place of C", "place": "2.1 Å inside the electrode from interface 1", "stack": "monoclinic HfO₂(001) between Ti₃AlC(001) electrodes", "series": ["The electrode's outermost C site at interface 1, in a stack of monoclinic HfO₂(001) between Ti₃AlC(001) electrodes, by what takes it", "N in place of C, in a stack of monoclinic HfO₂(001) between Ti₃AlC(001) electrodes, by its depth"], "model": "The clean cell has 276 atoms and an area of 132 Å², with sides of 11.5 and 11.6 Å. It repeats the electrode and the oxide with no vacuum, so it's a shorted capacitor with two interfaces, whose outer planes of metal are 18.8 Å apart. The electrode is 5 atomic planes of cubic antiperovskite Ti₃AlC(001), ending in its planes of Ti and Al, as a stand-in for TiAlC. It's strained by −1.7% and −3.0% in the plane, to fit the oxide, which has r²SCAN's lattice. The oxide has its exact formula, with no further oxygen for the electrode. From interface 1 to 2, its planes of 10 cations have 10, 20, 20, 20, 20, 20 and 10 O atoms before, between and after them. The learned potential PET-MAD annealed its faces from 2200 K, with springs that kept the electrode whole and the layers from mixing. r²SCAN took the lowest of 2 such stacks, tried 14 local disturbances on it (none of the last round lowered it by over 0.06 eV), and relaxed its atoms and period. It is one model, and a real interface has many structures.", "method": "Plane-wave PAW DFT, with waves that fade out about a cutoff of 510 eV and end at 561, a shifted 2×2×1 k-mesh and 0.2 eV of Gaussian smearing, extrapolated to none. The meta-GGA r²SCAN relaxed all the atoms. The screened hybrid HSE06, the meta-GGA LAK and the GGA PBEsol are single points on its structures. Each functional's last run had a search for lower electronic states, and a free spin unless a note says otherwise. A hybrid gives the oxide the widest gap of these, and is the least suited to the metal. The learned potential PET-MAD relaxed 11 starts at this site. r²SCAN relaxed 2 of the resulting forms. Before r²SCAN's lowest form was chosen, another learned potential relaxed 64 distortions of the best so far, which gave no new form to try. The lattice is the clean stack's. Every formation energy includes r²SCAN's step to a 4×4×1 mesh, which is −0.00 eV. The oxide's band edges are its bulk's in the same functional, lined up by the potential at its inner atoms. The cell is neutral, so any charge on the defect comes from the electrodes, whose Fermi level sets it. Every value is for this cell's 7.5 × 10¹³ defects per cm², with no correction to a lone defect. Inside the oxide that density favours smaller charges, lowers a positive defect's levels and raises a negative one's. No value has vibrations or temperature.", "known_errors": "Against 10 measured barriers for electrons, in stacks with stoichiometric interfaces, HSE06 was 1.34 eV off on average (42% of their size), mostly too low. That failed our check, as it did no better between like cases than predicting no change. Against 8 measured barriers for electrons, in stacks with oxidised interfaces, HSE06 was 0.80 eV off on average (25% of their size), mostly too low. That failed our check, as it did no better between like cases than predicting no change. A defect's shift of the barrier had the measured sign in 9 of 9 cases in HSE06, as a median over sites, though 7 of those medians were under 0.1 eV. No formation energy or size of a shift was checked. Where this model's barriers differ from a real gate's, a defect inside the oxide can take another charge there, and its energy differs by about its charge times that. In r²SCAN, doubling the cell's area (at one k-point) lowered the formation energies of charged defects inside the oxide by 0.07 to 0.21 eV in HfO₂ (four cases, averaging 3.5% of their mean size) and by 0.4 to 0.5 eV in SiO₂ (three, 23%). It moved two in amorphous Al₂O₃ by −0.1 and +0.7 eV, the second of which had rebuilt the small cell's glass, and two at an interface by up to 0.06 eV. A harder search, from other random starts, agreed within 0.02 eV in 22 of 23 sampled cases, and lowered one O vacancy in a glass by 1.4 eV (23%). Both used only PET-MAD. Further starts from another learned potential lowered 5 of 50 cases by over 0.1 eV, by a median of 0.4 eV (19%) and up to 4.8, and the method says whether this case had those. No search annealed, so a lower form can still be missed, above all in a glass.", "notes": ["In PBEsol the oxide's inner atoms hold a little charge at the Fermi level, in the tails of the electrode's states or in states of their own.", "With a free spin HSE06 makes a false magnet of this electrode (0.12 μB on its average atom), so its values here have no spin."], "conventions": "A formation energy exchanges atoms with N₂ molecules and graphite. A solid element has its r²SCAN structure and no spin. Edges and peaks count from the Fermi level, and the near atoms' places from the defect, with z rising through the oxide from interface 1 to 2. The barrier runs from the Fermi level to the oxide's conduction edge. The bands' shift fades towards a far electrode because the two are shorted. The barrier's shift follows that of the bands back to the nearer interface, and a positive one raises the electrode's effective work function.", "the_site_in_the_clean_stack_in_r²SCAN": [{"atom": "C64", "bonds_angstrom": ["Ti 2.02", "Ti 2.04", "Ti 2.05", "Ti 2.06", "Ti 2.09", "Ti 2.10"], "bader_charge": -2.28}], "formation_energy_eV": {"HSE06": -1.7, "LAK": -1.96, "r²SCAN": -2.06, "PBEsol": -2.11}, "electron_barrier_of_the_clean_interface_eV": {"HSE06": 0.85, "LAK": 0.69, "r²SCAN": 0.57, "PBEsol": 0.41}, "shift_of_that_barrier_eV": {"HSE06": 0.0, "LAK": 0.03, "r²SCAN": 0.02, "PBEsol": 0.0}, "agreement_of_the_functionals": {"formation_energy": "the same sign in all, with a spread of 0.41 eV, or 21% of its mean size", "shift_of_the_barrier": "within 0.02 eV of zero in some, with a spread of 0.03 eV"}, "relaxed_structure": {"r²SCAN": {"bonds_angstrom": {"N277": {"Ti63": 2.0, "Ti72": 2.02, "Ti62": 2.03, "Ti65": 2.04, "Ti44": 2.07, "Ti84": 2.08}}, "largest_move_of_a_host_atom_angstrom": {"within 5 Å": 0.11, "beyond": 0.06}, "near_atoms_angstrom": {"N277": [0.0, 0.0, 0.0], "Ti63": [1.34, -1.49, 0.05], "Ti72": [-1.44, 1.42, 0.05], "Ti62": [1.45, 1.43, -0.04], "Ti65": [-1.46, -1.42, 0.16], "Ti44": [-0.11, -0.08, -2.06], "Ti84": [0.0, 0.13, 2.08], "Al83": [2.89, -0.07, 1.85], "Al89": [0.01, 2.86, 1.93], "Al91": [-2.78, 0.09, 2.08], "Al43": [2.87, 0.0, -2.07], "Al51": [-2.88, 0.01, -2.1], "Al49": [0.02, 2.92, -2.05], "Al45": [-0.05, -2.88, -2.12], "Al85": [-0.08, -2.9, 2.13], "C58": [2.82, -2.87, -0.04], "C73": [-2.83, 2.9, 0.07]}}}, "electrons": {"HSE06": {"oxide_edges_nearest_the_defect_in_the_clean_stack_eV": {"valence": -4.83, "conduction": 0.85}, "bader_charges": {"N277": -2.08, "Ti63": 1.16, "Ti72": 1.13, "Ti62": 1.2, "Ti65": 1.13, "Ti44": 1.18, "Ti84": 1.0}, "their_changes_from_the_clean_stack": {"Ti63": -0.06, "Ti72": -0.06, "Ti62": -0.05, "Ti65": -0.05, "Ti44": -0.05, "Ti84": -0.08}, "shift_of_the_oxide's_bands_eV_by_distance_from_that_interface": {"4 Å": 0.0, "7 Å": 0.0, "9 Å": 0.0, "12 Å": 0.0, "15 Å": 0.0}}, "LAK": {"oxide_edges_nearest_the_defect_in_the_clean_stack_eV": {"valence": -4.11, "conduction": 0.69}, "bader_charges": {"N277": -2.09, "Ti63": 1.31, "Ti72": 1.29, "Ti62": 1.35, "Ti65": 1.28, "Ti44": 1.33, "Ti84": 1.11}, "their_changes_from_the_clean_stack": {"Ti63": -0.07, "Ti72": -0.05, "Ti62": -0.05, "Ti65": -0.06, "Ti44": -0.05, "Ti84": -0.1}, "spin_on_the_near_atoms_muB": 0.97, "shift_of_the_oxide's_bands_eV_by_distance_from_that_interface": {"4 Å": 0.02, "7 Å": 0.02, "9 Å": 0.02, "12 Å": 0.01, "15 Å": 0.0}}, "r²SCAN": {"oxide_edges_nearest_the_defect_in_the_clean_stack_eV": {"valence": -4.02, "conduction": 0.57}, "bader_charges": {"N277": -2.0, "Ti63": 1.17, "Ti72": 1.15, "Ti62": 1.21, "Ti65": 1.14, "Ti44": 1.19, "Ti84": 1.01}, "their_changes_from_the_clean_stack": {"Ti63": -0.06, "Ti72": -0.05, "Ti62": -0.05, "Ti65": -0.05, "Ti44": -0.04, "Ti84": -0.08}, "spin_on_the_near_atoms_muB": 0.97, "shift_of_the_oxide's_bands_eV_by_distance_from_that_interface": {"4 Å": 0.02, "7 Å": 0.02, "9 Å": 0.01, "12 Å": 0.01, "15 Å": 0.0}}, "PBEsol": {"oxide_edges_nearest_the_defect_in_the_clean_stack_eV": {"valence": -3.56, "conduction": 0.41}, "bader_charges": {"N277": -1.92, "Ti63": 1.03, "Ti72": 1.01, "Ti62": 1.05, "Ti65": 0.99, "Ti44": 1.03, "Ti84": 0.9}, "their_changes_from_the_clean_stack": {"Ti63": -0.05, "Ti72": -0.03, "Ti62": -0.04, "Ti65": -0.04, "Ti44": -0.04, "Ti84": -0.08}, "spin_on_the_near_atoms_muB": 0.0, "shift_of_the_oxide's_bands_eV_by_distance_from_that_interface": {"4 Å": 0.0, "7 Å": 0.0, "9 Å": 0.0, "12 Å": 0.0, "15 Å": 0.0}}}, "run_times": ["search of the defect's forms with the learned potential PET-MAD (276 atoms): 183 s on 16 vCPUs (AMD EPYC).", "relaxation with r²SCAN (276 atoms): 187 s on 16 vCPUs (AMD EPYC).", "single point with r²SCAN, 3 runs (276 atoms): 1,720 to 4,198 s each on 32 vCPUs (AMD EPYC, AMD EPYC 9755).", "relaxation with r²SCAN, 3 runs (276 atoms): 1,048 to 2,314 s each on 32 vCPUs (AMD EPYC, AMD EPYC 9755).", "relaxations with a learned potential, and not DFT (276 atoms): 9 s on one shared H100.", "single point with r²SCAN (276 atoms): 109 s on one H200.", "single point with r²SCAN (276 atoms): 2,814 s on 60 vCPUs (AMD EPYC).", "single point with HSE06, 2 runs (276 atoms): 100 to 821 s each on one H200.", "run in the DFT code that needed a larger machine (276 atoms): 3,490 s on 32 vCPUs (AMD EPYC 9755).", "single point with HSE06 (276 atoms): 4,908 s on 60 vCPUs (Intel Xeon).", "single point with LAK, 2 runs (276 atoms): 1,757 to 4,501 s each on 32 vCPUs (AMD EPYC, Intel Xeon).", "single point with PBEsol, 2 runs (276 atoms): 1,761 to 4,307 s each on 32 vCPUs (AMD EPYC, AMD EPYC 9755)."]}